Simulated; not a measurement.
{"formula": "C4H17N8O4PS2", "space_group": "P-1", "property": "effective masses", "method": {"name": "r²SCAN+rVV10 without spin–orbit coupling or phonons, as the bare bands' conductivity masses, averaged over each edge's carriers at 300 K", "program": "The DFT code and BoltzTraP2 26.3.1"}, "notes": ["A carrier's mass is the harmonic mean over directions.", "The distance to the next band is the least at one k-point, among the states within 0.1 eV of the edge.", "A density-of-states mass gives the effective density of states at 300 K, and can lie under the conductivity mass where a band isn't parabolic.", "Values are capped at 50 mₑ. A heavier mass is only rough, and the interpolation's noise can make it far too light.", "Coordinates of k are in the reciprocal axes of the conventional cell.", "The remaining notes are on the crystal's structure and ground state.", "In a crystal of molecules, the gap in r²SCAN+rVV10 was typically 35 to 45% narrower than by G₀W₀ in our tests."], "structure": {"cell": {"a": 7.532, "b": 7.844, "c": 12.14, "alpha": 73.56, "beta": 73.58, "gamma": 86.05}, "sites": [["C", "2i", 0.019, 0.1549, 0.1406], ["C", "2i", 0.0583, 0.6719, 0.5311], ["C", "2i", 0.1454, 0.1078, 0.8606], ["C", "2i", 0.2588, 0.2072, 0.4431], ["H", "2i", -0.0043, 0.3377, 0.8621], ["H", "2i", 0.0467, 0.8474, 0.3776], ["H", "2i", 0.1288, 0.911, 0.1341], ["H", "2i", 0.1122, 0.5089, 0.6803], ["H", "2i", 0.1602, 0.403, 0.3209], ["H", "2i", 0.2116, 0.3231, 0.14], ["H", "2i", 0.2318, 0.3471, 0.8585], ["H", "2i", 0.2685, 0.7518, 0.3842], ["H", "2i", 0.2916, 0.1069, 0.1302], ["H", "2i", 0.2987, 0.5498, 0.5519], ["H", "2i", 0.3118, 0.899, 0.8603], ["H", "2i", 0.4178, 0.0928, 0.8647], ["H", "2i", 0.4467, 0.6493, 0.0104], ["H", "2i", 0.4562, 0.3506, 0.2933], ["H", "2i", 0.4162, 0.2349, 0.6225], ["H", "2i", 0.4708, 0.8408, 0.6144], ["H", "2i", 0.4749, 0.3619, 0.6877], ["P", "2i", 0.3795, 0.6504, 0.1311], ["O", "2i", 0.2024, 0.5361, 0.1821], ["O", "2i", 0.345, 0.8438, 0.1328], ["O", "2i", 0.4705, 0.432, 0.8079], ["O", "2i", 0.498, 0.3331, 0.6105], ["N", "2i", -0.0053, 0.0176, 0.8631], ["N", "2i", 0.128, 0.7559, 0.4178], ["N", "2i", 0.1212, 0.2768, 0.8598], ["N", "2i", 0.1225, 0.3164, 0.4078], ["N", "2i", 0.1619, 0.5617, 0.5913], ["N", "2i", 0.1896, 0.1981, 0.1359], ["N", "2i", 0.3065, 0.0305, 0.8597], ["N", "2i", 0.4239, 0.2377, 0.3642], ["S", "2i", 0.154, 0.6978, 0.8507], ["S", "2i", 0.2263, 0.0444, 0.5736]], "relaxed_in": "r²SCAN+rVV10", "starting_structure": "a measured one from the Crystallography Open Database"}, "values": {"electron_mass_mₑ": 4.2, "electron_masses_by_direction_mₑ": {"at 8° from [1−10]": 1.5, "at 6° from [110]": 18, "normal to the ab plane": "over 50"}, "electron_density_of_states_mass_mₑ": 6.3, "effective_density_of_conduction_states_at_300_K_per_cm3": 3.9e+20, "conduction_bottom_at": "zone-boundary point k = (0, 0.5, 0)", "distance_to_the_next_conduction_band_eV": 0.11, "hole_mass_mₑ": 18, "hole_masses_by_direction_mₑ": {"along b": 8.7, "at 6° from a": 24, "at 3° from the normal to the ab plane": "over 50"}, "hole_density_of_states_mass_mₑ": 9.9, "effective_density_of_valence_states_at_300_K_per_cm3": 7.8e+20, "valence_top_at": "zone-boundary point k = (0.5, 0, 0.5)", "distance_to_the_next_valence_band_eV": 0.11}, "ground_state": {"method": "r²SCAN+rVV10", "program": "dft", "energy_above_hull_meV_per_atom": 73, "magnetic_order": "none"}, "notes_on_the_results": {"notes": ["Electrons, whose edge lies at the zone-boundary point k = (0, 0.5, 0): 1.52 mₑ at 8° from [1−10], 18.1 at 6° from [110] and 440 normal to the ab plane, with a harmonic mean of 4.20. Their density-of-states mass, with all bands and valleys, is 6.27 mₑ. At the edge's own wavevector, the next band lies 0.28 eV higher. Among the states within 0.1 eV of the edge, that vertical distance falls to about 0.11 eV.", "Holes, whose edge lies at the zone-boundary point k = (0.5, 0, 0.5): 8.66 mₑ along b, 23.5 at 6° from a and 150 at 3° from the normal to the ab plane, with a harmonic mean of 18.2. Their density-of-states mass, with all bands and valleys, is 9.88 mₑ. At the edge's own wavevector, the next band lies 0.15 eV lower. Among the states within 0.1 eV of the edge, that vertical distance falls to about 0.11 eV.", "The remaining notes are on the crystal's structure and ground state.", "Its volume ends 5% smaller than in the measured structure from which it began. The calculation leaves out thermal and zero-point expansion."], "on_the_method": {"known_error": "We have no test on crystals of molecules or on bands as narrow as its electrons' and holes', whose masses depend strongly on the functional, and whose real carriers often hop as small polarons."}}, "run_times": {"this_property": ["r²SCAN+rVV10 single point with band energies, 4 runs (72 atoms, 18 k-points): from 41 s (bands at 50 k-points) to 2.1 min (bands at 303 k-points) on 16 vCPUs, summing to 5.3 min.", "BoltzTraP2, band interpolation and Boltzmann transport (72 atoms, 9 bands, 313 irreducible k-points): 4 s on 4 vCPUs (AMD EPYC).", "Together these used 86 vCPU-minutes."]}}